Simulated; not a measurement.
{"material": "amorphous SiO₂/largely crystalline HfO₂ with an oxide layer of 50% Mo and 50% Ta", "family": "dipole layers between amorphous silica and largely crystalline hafnia", "design": {"dopant": "Mo", "codopant": "Ta", "share": 50}, "added_cations_1e14_per_cm2": {"Mo": 3.63, "Ta": 3.63}, "method": "Learned potentials made this structure. NEP89 quenched the two films, and PET-MAD relaxed them, and then, with every mass set to 25 u, melted the middle of the stack at 5000 K, held it at 3200 K for 4.5 ps, cooled it to 1400 K in 9 ps and then to 100 K, and relaxed it. r²SCAN at 500 eV (PAW, Γ point, dipole correction) then relaxed it for up to 12 steps, towards 0.12 eV/Å. Atoms tagged 0 stayed where the potentials put them, and those tagged 2 moved as one body. The undoped stacks' and crystalline oxides' values were calculated beforehand in the DFT code, with the same PAW files. A threshold shift is the vacuum step of a blank, which is the same stack with a layer of HfO₂, less this stack's.", "check_against_measurements": "This method missed its check: for six elements, differences between mean shifts were 0.32 V off, where 0.25 was allowed and predicting no change gives 0.44. That supports a large change's direction, and not its size. The other quantities are unchecked. No measured shift was compared for Mo.", "limits": "There is no silicon channel, gate metal or fixed charge, and the layer was put at the interface by hand. The potentials have no explicit long-range electrostatics. PET-MAD's energies favour large dipoles more than r²SCAN's do, so it probably exaggerates differences between layers. The slab's free faces can set its gap. The melt's height is fixed by an assumed volume for each oxide, which the added thickness mostly repeats.", "note": "This is one small glass. Its step scatters from glass to glass by 0.6 to 1.2 V, depending on the layer, so only the mean of many is a prediction. A state's shares are as the DFT code divides it among the atoms, and another division would give other shares.", "zero_of_the_shifts": "The blank only adds HfO₂ to HfO₂, which should shift nothing, yet its vacuum step lies 0.26 ± 0.05 V from that of the stack with no layer, for an unknown cause. So the zero of these shifts is unsure by about that much, and those from the blank were mostly more negative than the measured ones.", "threshold_shift_of_all_cells_V": {"mean": -0.344, "standard_error": 0.074, "cells": 125, "mean_from_the_stack_with_no_layer": -0.078}, "r2SCAN": {"vacuum_step_hafnia_less_silica_eV": 0.084, "slab_gap_eV": 1.554, "highest_filled_state_shares": {"Si": 0.0, "O": 0.95, "Hf": 0.05, "Ta": 0.0, "Mo": 0.0}, "lowest_empty_state_shares": {"Si": 0.02, "O": 0.37, "Hf": 0.0, "Ta": 0.0, "Mo": 0.61}, "threshold_shift_V": -0.935, "largest_force_left_eV_per_angstrom": 0.094, "dopants": {"Mo": {"effective_coordination_number": 4.05, "oxygen_bond_angstrom": 1.792, "share_of_its_oxygens_on_Si": 0.29, "share_of_its_oxygens_on_Hf": 0.35}, "Ta": {"effective_coordination_number": 4.5, "oxygen_bond_angstrom": 1.897, "share_of_its_oxygens_on_Si": 0.28, "share_of_its_oxygens_on_Hf": 0.56}}, "Si_O_Si_bridges": 43, "oxygens_on_one_Si": 10, "O_O_bonds": 0}, "structure_from_the_learned_potentials": {"cell_angstrom": [10.5, 10.5, 30.0], "elements": "Si O Si O O O O O O Si O O O O Si Si O Si O Si O O O O Si O Si Si O O Si O O Si Si Si O O O Si O Si O O O Si Si Si Si O O O O O O O O O O O Si Si O O Si O O Si O O O O O O O Hf Hf O O Hf O O O Hf O O Hf O Hf O O Hf O Hf O O Hf Hf O O Hf O O Hf O O O O Hf Hf Hf O O O O O Hf O Hf O O O O O O O O Hf Hf O O O Hf Hf Hf O O O O O O Hf Hf O O Ta O O O Mo O O Mo O O O O O O Ta Mo O O O O O O Mo Ta O O Ta O O", "tags": "000101000011010100011110011110011111011001010010000110010001110111100011112121111121212121212111112212112121222211122122222112111221221212221222111111111111111111111111111111", "positions_angstrom": [[9.522, 5.212, 6.301], [1.116, 10.161, 7.512], [8.882, 2.516, 6.294], [2.205, 8.354, 13.759], [2.77, 6.05, 5.469], [9.215, 4.069, 14.552], [8.828, 3.955, 5.517], [6.67, 3.954, 8.867], [2.35, 8.626, 5.586], [1.227, 9.735, 5.922], [0.083, 9.615, 14.523], [6.809, 3.915, 13.558], [7.623, 1.512, 6.027], [4.665, 8.33, 9.882], [9.323, 7.994, 6.241], [3.435, 4.501, 9.024], [2.025, 3.406, 5.206], [4.542, 7.228, 8.752], [2.175, 1.933, 7.257], [1.314, 9.742, 13.537], [8.3, 0.96, 10.455], [0.089, 1.174, 9.049], [2.452, 3.569, 12.536], [5.944, 7.46, 7.933], [6.15, 8.318, 6.553], [3.412, 9.57, 11.589], [9.569, 5.444, 11.071], [10.343, 8.056, 9.324], [2.476, 0.418, 9.708], [8.635, 5.38, 7.669], [1.447, 2.0, 5.8], [6.121, 9.995, 11.351], [6.002, 2.085, 10.744], [6.951, 0.907, 11.324], [8.086, 4.912, 13.713], [1.991, 4.886, 11.63], [1.71, 0.561, 5.079], [4.21, 3.125, 9.295], [8.055, 2.863, 17.294], [3.375, 7.465, 6.037], [9.518, 6.581, 5.458], [6.463, 2.346, 13.808], [7.717, 8.217, 6.133], [4.4, 5.755, 9.364], [3.365, 7.484, 7.662], [2.111, 4.739, 6.182], [2.028, 9.661, 10.707], [8.258, 4.146, 8.644], [6.875, 0.624, 7.193], [3.033, 4.495, 7.478], [9.944, 7.774, 7.747], [7.286, 1.346, 12.847], [8.474, 0.175, 17.434], [5.924, 9.937, 6.645], [8.842, 2.826, 7.892], [9.519, 9.339, 9.805], [4.935, 7.755, 5.582], [0.576, 4.932, 6.681], [10.242, 9.147, 5.552], [1.41, 8.443, 9.786], [9.184, 0.316, 9.249], [5.745, 2.678, 9.268], [5.98, 1.523, 8.186], [0.405, 4.974, 11.841], [4.89, 8.949, 11.33], [9.008, 4.318, 10.057], [9.873, 6.79, 10.231], [1.67, 0.915, 8.409], [10.326, 1.927, 5.922], [8.086, 10.448, 8.039], [2.196, 4.55, 10.054], [5.045, 7.741, 12.44], [5.333, 0.505, 17.232], [0.669, 2.979, 16.895], [1.416, 4.85, 24.917], [1.295, 0.142, 19.461], [8.421, 6.296, 23.387], [10.121, 9.412, 19.269], [8.454, 9.117, 21.112], [10.173, 8.037, 20.821], [4.946, 3.884, 21.138], [1.476, 1.39, 21.207], [6.664, 2.46, 22.911], [10.194, 2.806, 20.794], [1.409, 2.407, 24.854], [6.762, 6.699, 19.277], [3.164, 3.703, 24.493], [1.352, 6.621, 21.289], [6.666, 3.71, 24.497], [2.619, 1.777, 18.854], [4.919, 10.101, 24.913], [3.22, 2.724, 20.736], [10.163, 7.702, 22.896], [3.114, 8.099, 20.825], [8.303, 1.345, 21.217], [1.368, 9.17, 21.037], [8.493, 0.083, 19.566], [5.0, 10.382, 19.377], [6.669, 10.43, 23.1], [8.422, 10.108, 24.911], [6.651, 2.808, 20.796], [3.169, 5.174, 23.101], [4.82, 1.291, 20.978], [6.724, 8.003, 20.8], [10.165, 10.429, 23.09], [4.665, 5.873, 17.425], [3.164, 2.453, 22.905], [8.396, 3.873, 21.036], [4.919, 1.044, 23.391], [10.169, 8.956, 24.479], [1.416, 1.041, 23.378], [10.158, 2.456, 22.9], [10.166, 4.261, 19.354], [8.919, 5.402, 17.24], [8.463, 6.552, 21.219], [8.417, 2.414, 24.863], [4.919, 6.292, 23.39], [6.67, 4.224, 19.272], [3.17, 8.955, 24.483], [6.679, 7.708, 22.905], [3.172, 7.701, 22.901], [3.171, 10.426, 23.093], [4.913, 4.853, 24.921], [6.612, 1.569, 19.086], [4.998, 6.586, 21.257], [1.418, 7.66, 24.849], [4.934, 9.066, 20.96], [2.64, 3.302, 17.488], [8.395, 5.343, 19.554], [8.428, 7.664, 24.862], [6.668, 5.18, 23.108], [6.78, 9.502, 19.352], [8.417, 1.048, 23.385], [1.418, 6.287, 23.383], [5.008, 5.431, 19.579], [4.912, 2.41, 24.867], [3.093, 9.68, 19.367], [4.924, 7.66, 24.86], [8.418, 4.858, 24.918], [10.168, 5.174, 23.097], [1.537, 3.975, 20.846], [6.674, 8.958, 24.489], [10.164, 3.704, 24.489], [1.42, 10.101, 24.904], [4.989, 3.107, 17.155], [9.914, 10.177, 16.347], [0.206, 6.297, 15.259], [1.744, 5.046, 17.792], [10.118, 1.467, 19.359], [9.202, 6.584, 15.951], [2.757, 6.246, 12.05], [7.841, 6.216, 14.691], [3.624, 7.18, 13.57], [2.941, 2.953, 15.426], [0.913, 10.477, 17.292], [3.596, 5.704, 14.392], [4.857, 8.615, 17.91], [10.284, 6.694, 19.272], [9.62, 1.364, 15.369], [3.051, 2.299, 13.775], [6.282, 1.973, 17.188], [0.976, 9.904, 11.938], [2.218, 0.62, 13.84], [3.064, 6.598, 19.492], [6.713, 1.914, 15.328], [3.574, 4.01, 19.154], [4.543, 7.957, 15.039], [4.113, 7.476, 16.845], [9.518, 3.018, 16.152], [2.432, 7.671, 16.909], [8.485, 5.534, 12.28], [1.291, 5.495, 19.554], [9.188, 8.28, 16.491], [4.867, 2.108, 13.475]]}, "structure_after_r2SCAN": {"cell_angstrom": [10.5, 10.5, 30.0], "elements": "Si O Si O O O O O O Si O O O O Si Si O Si O Si O O O O Si O Si Si O O Si O O Si Si Si O O O Si O Si O O O Si Si Si Si O O O O O O O O O O O Si Si O O Si O O Si O O O O O O O Hf Hf O O Hf O O O Hf O O Hf O Hf O O Hf O Hf O O Hf Hf O O Hf O O Hf O O O O Hf Hf Hf O O O O O Hf O Hf O O O O O O O O Hf Hf O O O Hf Hf Hf O O O O O O Hf Hf O O Ta O O O Mo O O Mo O O O O O O Ta Mo O O O O O O Mo Ta O O Ta O O", "tags": "000101000011010100011110011110011111011001010010000110010001110111100011112121111121212121212111112212112121222211122122222112111221221212221222111111111111111111111111111111", "positions_angstrom": [[9.522, 5.212, 6.301], [1.116, 10.161, 7.512], [8.882, 2.516, 6.294], [1.999, 8.559, 13.73], [2.77, 6.05, 5.469], [9.137, 4.492, 14.465], [8.828, 3.955, 5.517], [6.67, 3.954, 8.867], [2.35, 8.626, 5.586], [1.227, 9.735, 5.922], [-0.051, 10.044, 14.428], [6.774, 4.138, 13.38], [7.623, 1.512, 6.027], [4.679, 8.347, 9.87], [9.323, 7.994, 6.241], [3.421, 4.523, 9.033], [2.025, 3.406, 5.206], [4.542, 7.228, 8.752], [2.175, 1.933, 7.257], [1.22, 10.002, 13.49], [8.278, 0.97, 10.459], [0.088, 1.163, 9.055], [2.488, 3.763, 12.526], [5.944, 7.46, 7.933], [6.15, 8.318, 6.553], [3.389, 9.563, 11.581], [9.556, 5.501, 11.035], [10.356, 8.091, 9.313], [2.516, 0.45, 9.681], [8.635, 5.38, 7.669], [1.447, 2.0, 5.8], [6.097, 10.043, 11.375], [5.978, 2.106, 10.726], [6.931, 0.957, 11.346], [7.97, 5.226, 13.601], [1.959, 5.036, 11.624], [1.71, 0.561, 5.079], [4.191, 3.14, 9.281], [8.02, 3.382, 17.244], [3.375, 7.465, 6.037], [9.518, 6.581, 5.458], [6.458, 2.576, 13.729], [7.717, 8.217, 6.133], [4.42, 5.756, 9.353], [3.365, 7.484, 7.662], [2.111, 4.739, 6.182], [2.018, 9.727, 10.701], [8.258, 4.146, 8.644], [6.875, 0.624, 7.193], [3.033, 4.495, 7.478], [9.944, 7.774, 7.747], [7.264, 1.488, 12.836], [8.351, 0.708, 17.32], [5.924, 9.937, 6.645], [8.842, 2.826, 7.892], [9.493, 9.341, 9.804], [4.935, 7.755, 5.582], [0.576, 4.932, 6.681], [10.242, 9.147, 5.552], [1.408, 8.508, 9.777], [9.17, 0.322, 9.266], [5.726, 2.691, 9.256], [5.98, 1.523, 8.186], [0.365, 5.024, 11.833], [4.885, 8.967, 11.33], [9.004, 4.336, 10.053], [9.923, 6.799, 10.162], [1.67, 0.915, 8.409], [10.326, 1.927, 5.922], [8.086, 10.448, 8.039], [2.183, 4.645, 10.05], [5.007, 7.794, 12.455], [5.196, 1.081, 17.166], [0.651, 3.539, 16.787], [1.325, 5.499, 24.793], [1.199, 0.733, 19.344], [8.33, 6.944, 23.263], [10.015, 9.998, 19.14], [8.359, 9.743, 20.997], [10.072, 8.639, 20.691], [4.864, 4.518, 21.043], [1.384, 2.019, 21.074], [6.573, 3.108, 22.787], [10.101, 3.408, 20.664], [1.318, 3.056, 24.73], [6.669, 7.293, 19.155], [3.074, 4.352, 24.369], [1.26, 7.24, 21.141], [6.575, 4.358, 24.373], [2.541, 2.355, 18.733], [4.828, 10.75, 24.789], [3.14, 3.333, 20.622], [10.072, 8.351, 22.772], [3.016, 8.698, 20.698], [8.224, 1.984, 21.091], [1.267, 9.787, 20.912], [8.389, 0.678, 19.468], [4.886, 10.983, 19.279], [6.578, 11.078, 22.976], [8.331, 10.756, 24.787], [6.566, 3.434, 20.687], [3.078, 5.822, 22.977], [4.734, 1.917, 20.856], [6.625, 8.613, 20.673], [10.074, 11.078, 22.966], [4.546, 6.407, 17.312], [3.073, 3.101, 22.782], [8.313, 4.507, 20.923], [4.828, 1.693, 23.267], [10.078, 9.605, 24.355], [1.326, 1.69, 23.255], [10.066, 3.105, 22.776], [10.067, 4.852, 19.218], [8.847, 5.914, 17.065], [8.379, 7.183, 21.084], [8.326, 3.063, 24.739], [4.828, 6.941, 23.266], [6.59, 4.817, 19.153], [3.079, 9.604, 24.36], [6.588, 8.356, 22.781], [3.081, 8.35, 22.777], [3.08, 11.074, 22.969], [4.822, 5.502, 24.797], [6.538, 2.15, 18.989], [4.896, 7.22, 21.127], [1.327, 8.308, 24.725], [4.831, 9.684, 20.843], [2.622, 3.86, 17.374], [8.305, 5.942, 19.438], [8.337, 8.312, 24.738], [6.577, 5.829, 22.984], [6.672, 10.099, 19.233], [8.326, 1.697, 23.261], [1.327, 6.936, 23.259], [4.928, 6.022, 19.475], [4.821, 3.059, 24.743], [2.994, 10.262, 19.234], [4.833, 8.309, 24.736], [8.327, 5.507, 24.794], [10.076, 5.823, 22.973], [1.463, 4.596, 20.684], [6.583, 9.606, 24.365], [10.073, 4.352, 24.365], [1.329, 10.75, 24.78], [5.03, 3.694, 16.995], [9.791, 10.666, 16.255], [-0.023, 6.863, 15.002], [1.701, 5.601, 17.679], [10.023, 2.058, 19.232], [8.986, 7.082, 15.738], [2.658, 6.431, 12.018], [7.629, 6.563, 14.498], [3.471, 7.444, 13.555], [2.945, 3.177, 15.396], [0.798, 10.997, 17.165], [3.391, 6.032, 14.462], [4.756, 9.16, 17.791], [10.183, 7.293, 19.122], [9.588, 1.869, 15.316], [3.056, 2.486, 13.768], [6.247, 2.486, 17.102], [0.946, 10.091, 11.866], [2.218, 0.805, 13.762], [2.984, 7.196, 19.351], [6.751, 2.291, 15.268], [3.57, 4.551, 19.016], [4.368, 8.367, 14.929], [3.963, 8.01, 16.78], [9.476, 3.534, 16.105], [2.283, 8.246, 16.812], [8.426, 5.772, 12.152], [1.187, 6.098, 19.408], [8.928, 8.766, 16.307], [4.868, 2.296, 13.43]]}, "run_times": ["melt and quench of 2 cells with the learned potential PET-MAD, 64 runs (174 atoms): 3,138 to 5,772 s each on 4 vCPUs (AMD EPYC, Intel Xeon).", "r²SCAN relaxation, 128 runs (174 atoms): 139 to 947 s each on 16 vCPUs (AMD EPYC, Intel Xeon).", "HSE06 single point, 4 runs (174 atoms): 534 to 1,585 s each on 16 vCPUs (AMD EPYC, Intel Xeon)."]}